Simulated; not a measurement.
{"formula": "LiRa2IO6", "space_group": "Fm-3m", "property": "electric field gradients and quadrupole couplings", "method": {"name": "r²SCAN", "program": "dft", "known_error": "In our tests on 74 crystals, 83 quadrupole couplings of various elements lay typically 10% from the measured ones, and within 25% four times in five, though small ones can be far off."}, "notes": ["The gradients are for atoms at rest. Vzz is the tensor's principal value of largest size. A coupling is the size of eQVzz/h, for the isotope's tabulated quadrupole moment Q (Stone, IAEA, INDC(NDS)-0833, 2021).", "Spin–orbit coupling is left out, which can move the gradients at and beside I. In our tests it moved some heavy elements' by next to nothing, and Bi's in Bi₂Se₃ by over half.", "The remaining notes are on the crystal's structure and ground state.", "Nearly all the compounds of Ra from which the hull is built are copies of like elements' compounds, so a missing competing phase is likelier than usual.", "The gap in r²SCAN is typically 20 to 30% too narrow, by our tests."], "values": {"sites": {"Li": {"Vzz_1e21_V_per_m2": 0.0}, "Ra": {"Vzz_1e21_V_per_m2": 0.0}, "I": {"Vzz_1e21_V_per_m2": 0.0}, "O": {"Vzz_1e21_V_per_m2": 14.5, "asymmetry": 0.0, "Vzz_axis": "along ⟨100⟩ (towards a neighbouring I)", "isotope": "17O", "quadrupole_coupling_size_MHz": 8.98, "highest_NQR_line_MHz": 2.69}}}, "structure": {"cell": {"a": 8.38}, "sites": [["Li", "4a", 0, 0, 0], ["Ra", "8c", 0.25, 0.25, 0.25], ["I", "4b", 0.5, 0.5, 0.5], ["O", "24e", 0.2737, 0, 0]], "relaxed_in": "r²SCAN", "starting_structure": "a guess, made by putting other elements into another crystal's structure, with its cell estimated from like compounds, by learned potentials and a fit to DFT's volumes"}, "ground_state": {"method": "r²SCAN", "program": "dft", "energy_above_hull_meV_per_atom": 0, "magnetic_order": "none"}, "notes_on_the_results": {"notes": ["Among the atoms of O, Vzz lies along 3 different directions.", "By Löwdin's projections, O's p orbital along the axis of Vzz holds 1.44 electrons, and the two across it 1.80 each on average. These counts move charge from anions to cations, so they compare only between sites with like neighbours, and to about 0.03 electron. In our tests such counts followed large changes of a gradient, but not always those of about 10%."]}, "run_times": {"this_property": ["r²SCAN single point with electric field gradients (10 atoms, 7×7×7 k-mesh): 4 s on 4 vCPUs (AMD EPYC).", "r²SCAN single point (10 atoms, 7×7×7 k-mesh): 4 s on 4 vCPUs (AMD EPYC).", "Together these used 32 vCPU-seconds."]}}